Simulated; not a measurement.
{"formula": "Sr3Co2RuO9", "space_group": "P1", "property": "orbital make-up of the electronic states", "method": {"name": "r²SCAN+U (U = 2.3 eV on Co), with Löwdin's projections of the states", "program": "our DFT code", "known_error": "In our tests on eleven compounds of Cr to Ni, VASP's U, which acts on other orbitals than our DFT code's, gave the d states 1 to 9 points more of the valence edge, in one made the lowest empty state another band's, and moved the d states' centre up by up to 0.4 eV and the anion's p down by up to 0.6 in the five where those were compared, while another choice of orbitals often changes a share by 10 to 60% of itself."}, "notes": ["Our DFT code projects the states on free atoms' orbitals, made orthogonal by Löwdin's method, and our own script averages over energy, so counts and shares are approximate.", "A shell's centre is the mean energy of the middle 80% of its filled states, over all its element's atoms, and its marks are the means around their 10% and 90% points. Its count includes its share of the bonds, so a formally empty shell has one too.", "What a shell has below the lowest energy that is counted, as in the 2s bands of N, O and F, is left out, so its count can be short.", "Energies are from the Fermi level, and states are counted down to −12 eV. A shell may have gaps between its marks, so its centre is a mean and needn't be a level. Weight in a distant band can pull a mark far out, and the centre too.", "The U lowers the filled states of the shell that it acts on and raises the empty ones, so these figures depend on its size.", "Densities of states are of both spins, and are converged to about 5%, except beside narrow peaks and in dips. Those at the Fermi level are averaged over about 0.1 eV, so beside a steep edge they take in its tail.", "The rest of the states lies in shells that aren't named, such as most elements' outer s, or in no orbital, as between the atoms. Most metals' empty p shells aren't projected on, so their neighbours' counts and shares take in part of that weight.", "The empty d shell of Sr is projected on for the shares, and not for the counts.", "The d shell of Sr is wide enough to take in part of the neighbours' states, so its weight at the Fermi level can be too high.", "The remaining notes are on the crystal's structure and ground state.", "r²SCAN+U can choose the wrong magnetic order, or give one to a crystal that really has none.", "With a U, an order of the d orbitals can distort a crystal far more than it really does."], "caution": "The crystal's structure or ground state is in some doubt; see the notes after the results.", "values": {"filled_shells": {"Co 3d": {"electrons_per_atom": 6.8, "centre_eV": -4.72, "lower_mark_eV": -6.9, "upper_mark_eV": -1.1}, "Ru 4d": {"electrons_per_atom": 5.4, "centre_eV": -4.95, "lower_mark_eV": -6.8, "upper_mark_eV": -0.6}, "O 2p": {"electrons_per_atom": 5.1, "centre_eV": -2.75, "lower_mark_eV": -5.9, "upper_mark_eV": -0.8}}, "states_at_the_fermi_level_per_eV_per_atom": 0.39, "mean_states_per_eV_per_atom_in_ranges_from_the_fermi_level": {"−1.5 to 0 eV": 0.71, "−0.3 to 0 eV": 0.31, "0 to 0.3 eV": 0.22, "0 to 1.5 eV": 0.18}, "shares_at_the_fermi_level_percent": {"O 2p": 56, "Ru 4d": 36, "Sr 4d": 3, "Co 3d": 2, "the rest": 2}, "states_at_the_fermi_level_per_eV_per_atom_of_its_element": {"Sr 4d": 0.062, "Co 3d": 0.072, "Ru 4d": 2.07, "O 2p": 0.37}}, "structure": {"cell": {"a": 5.495, "b": 5.537, "c": 6.772, "alpha": 89.12, "beta": 89.86, "gamma": 60.43}, "sites": [["Sr", "1a", 0, 0, 0], ["Sr", "1a", 0.3305, 0.3374, 0.6528], ["Sr", "1a", 0.663, 0.6672, 0.3269], ["Co", "1a", 0.3326, 0.3336, 0.1755], ["Co", "1a", 0.9978, 0.0001, 0.4798], ["Ru", "1a", 0.669, 0.6702, 0.8269], ["O", "1a", 0.0054, 0.4955, 0.9828], ["O", "1a", 0.1405, 0.1714, 0.3241], ["O", "1a", 0.1518, 0.6654, 0.3253], ["O", "1a", 0.3468, 0.8389, 0.6606], ["O", "1a", 0.5051, 0.9897, 0.9883], ["O", "1a", 0.5071, 0.505, 0.9888], ["O", "1a", 0.6491, 0.1584, 0.3239], ["O", "1a", 0.8232, 0.3566, 0.6593], ["O", "1a", 0.8388, 0.8448, 0.6704]], "relaxed_in": "r²SCAN+U (U = 2.3 eV on Co)", "starting_structure": "a calculated one from the Alexandria database"}, "ground_state": {"method": "r²SCAN+U", "program": "our DFT code", "energy_above_hull_meV_per_atom": 26, "magnetic_order": "ferrimagnetic", "kind_of_order_is_decided_in_this_method": false}, "notes_on_the_results": {"notes": ["Within 1.5 eV of the Fermi level the density of states, per eV and atom and averaged over about 0.1 eV, is highest (1.06) at −0.80 eV. It stays above half of that from −2.58 to −0.48 eV, which reaches beyond those 1.5 eV. Unaveraged, it is under 0.002, as in a gap or a very light band, from about +0.23 to +0.63 eV.", "The remaining notes are on the crystal's structure and ground state.", "The crystal's structure is within 0.1 Å of space group C2.", "The crystal's relaxation began in space group P-3m1 with 15 atoms in the primitive cell, and didn't keep that symmetry.", "The magnetic order is undecided, since the lowest states are too close to rank with confidence.", "The electrons with a U may settle in several states, and this is the lowest that a search found in this cell.", "The ground state's Fermi level lies about 0.2 eV below a gap of about 0.4 eV, with 1 hole between them for every 15 atoms.", "The crystal comes out as a metal with its U, which suits insulators: a U favours moments, and an order of charges or orbitals that would open a gap can be missed.", "The ground state leaves out spin–orbit coupling, which is strong on Ru, and can change or remove the moments, and with them the order and any gap."]}, "run_times": {"this_property": ["Our DFT code, r²SCAN+U single point with density of states, 2 runs (15 atoms, 384 k-points, 1,960-point k-mesh for the density of states, spin-polarised): 8.1 to 8.9 min each on 16 vCPUs (AMD EPYC).", "Of these, the runs added for the analysis of the shells (methods run: r²SCAN+U) used 2.4 vCPU-hours.", "Of these, the runs added for the analysis of the Fermi level (methods run: r²SCAN+U) used 2.2 vCPU-hours.", "A calculation may also rest on runs that weren't added for it."]}}